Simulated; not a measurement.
{"formula": "TaS2", "space_group": "R-3m", "property": "plasma frequency and Fermi velocity", "method": {"name": "r²SCAN+rVV10", "program": "The DFT code and BoltzTraP2 26.3.1", "known_error": "In our tests on 28 metals, its plasma frequencies missed the measured ones by 13% in the median and were mostly too high, most of all in the magnets Fe and FeSn, at 1.7 and 2.6 times the measured."}, "notes": ["BoltzTraP2 interpolated the bands from 198 irreducible k-points. The sums over the Fermi surface are at 300 K, without spin–orbit coupling. The plasma frequency is Drude's, unscreened. All electrons are taken to have one mean free path λ, which isn't calculated. Correlations that make electrons heavier are left out."], "structure": {"cell": {"a": 3.365, "c": 36.175}, "sites": [["Ta", "6c", 0, 0, 0.0824], ["S", "6c", 0, 0, 0.2088], ["S", "6c", 0, 0, 0.3738]], "relaxed_in": "r²SCAN+rVV10", "starting_structure": "a calculated one from the Materials Project"}, "values": {"plasma_frequency_eV": 4.69, "rms_fermi_velocity_1e5_m_per_s": 5.99, "resistivity_times_mean_free_path_1e-16_ohm_m2": 13.9, "lowest_plasma_frequency_eV": 1.34, "highest_plasma_frequency_eV": 5.67, "resistivity_times_mean_free_path_along_best_axis_1e-16_ohm_m2": 9.55, "resistivity_times_mean_free_path_along_worst_axis_1e-16_ohm_m2": 151}, "measured": ["Measured on TaS2 (P63/mmc): plasma energy 2.98 eV (roughly, in the basal plane, from the integrated optical conductivity, on a single crystal).", "Measured on TaS2 (P63/mmc): plasma energy 2.98 eV (single crystal, in the basal plane, in-plane reflectivity)."], "ground_state": {"method": "r²SCAN+rVV10", "program": "dft", "energy_above_hull_meV_per_atom": 26, "magnetic_order": "none"}, "notes_on_the_results": {"notes": ["The plasma frequency is 5.67 eV in the ab plane and 1.34 along c, with a root mean square of 4.69.", "The resistivity times λ is 9.55 × 10⁻¹⁶ Ω m² in the ab plane and 151 along c, with a harmonic mean of 13.9.", "The remaining notes are on the crystal's structure and ground state.", "The crystal lies 26 meV per atom above another structure of this formula, a measured one (COD 9007815) in space group P6_3/mmc."]}, "run_times": {"this_property": ["r²SCAN+rVV10 single point with band energies (6 atoms, 432 k-points, bands at 72 k-points): 7 s on 4 vCPUs (AMD EPYC).", "r²SCAN+rVV10 single point with band energies, 2 runs (6 atoms, 432 k-points): 7 s (bands at 198 k-points) and 8 s (bands at 320 k-points) on 16 vCPUs (AMD EPYC).", "BoltzTraP2, band interpolation and Boltzmann transport, 2 runs (6 atoms, 5 bands): 5 s (72 irreducible k-points) and 5 s (198 irreducible k-points) on 4 vCPUs (AMD EPYC).", "Together these used 5.1 vCPU-minutes."]}}